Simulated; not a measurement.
{"formula": "Fr2NaLuI6", "space_group": "Fm-3m", "property": "spin–orbit splittings at the band edges", "method": {"name": "r²SCAN with spin–orbit coupling", "program": "dft", "known_error": "In our tests on 11 semiconductors with no atom heavier than tellurium, r²SCAN's split-off energies were typically 5% under the measured ones (in Carrier and Wei, arXiv:cond-mat/0403409), while its gaps are usually too narrow, and its spin splittings have had only one test against measurement (Sakano et al., arXiv:1205.3005)."}, "notes": ["The bands, and so the gap, were made self-consistent with spin–orbit coupling, with no atom moved.", "The crystal has an inversion, which with time reversal keeps every level twofold, so no band's spins are split.", "The remaining notes are on the crystal's structure and ground state.", "Nearly all the compounds of Fr from which the hull is built are copies of like elements' compounds, so a missing competing phase is likelier than usual.", "The gap of a halide in r²SCAN+rVV10 is typically 25 to 35% too narrow, by our tests.", "With spin–orbit coupling a gap in r²SCAN+rVV10 is usually too narrow, so it needn't be nearer the real one than the gap without."], "structure": {"cell": {"a": 12.049}, "sites": [["Fr", "8c", 0.25, 0.25, 0.25], ["Na", "4a", 0, 0, 0], ["Lu", "4b", 0.5, 0.5, 0.5], ["I", "24e", 0.2554, 0, 0]], "relaxed_in": "r²SCAN+rVV10", "starting_structure": "a guess, made by putting other elements into another crystal's structure, with its cell estimated from like compounds, by learned potentials and a fit to DFT's volumes"}, "values": {"r²SCAN_gap_without_the_coupling_eV": 3.84, "r²SCAN_gap_with_the_coupling_eV": 3.59, "valence_top_at": "Γ", "conduction_bottom_at": "Γ", "valence_spin_splitting_meV": 0, "valence_spin_splitting_coefficient_α_eV_Å": 0, "conduction_spin_splitting_meV": 0, "conduction_spin_splitting_coefficient_α_eV_Å": 0}, "ground_state": {"method": "r²SCAN+rVV10", "program": "dft", "energy_above_hull_meV_per_atom": 4, "magnetic_order": "none"}, "notes_on_the_results": {"notes": ["Without the coupling, the valence edge at Γ is a threefold level. With it, the second pair of levels there lies under 1 meV lower than the first, and the third 83 meV lower. The closest fit to one threefold level has a split-off energy of 83 meV. That doesn't count as a value, since without the coupling another level lies only 241 meV beyond it, and may be among those pairs.", "Without the coupling, the conduction edge at Γ is a threefold level. With it, the second pair of levels there lies under 1 meV higher than the first, and the third 160 meV higher. The closest fit to one threefold level has a split-off energy of 160 meV, with the reverse of the coupling's sign in p orbitals. That doesn't count as a value, since without the coupling another level lies 554 meV higher, and the coupling here may be strong enough to mingle the two."]}, "run_times": {"this_property": ["r²SCAN single point, 2 runs (10 atoms): 11 s (3×3×3 k-mesh) and 18 s (5×5×5 k-mesh) on 4 vCPUs (Intel Xeon).", "r²SCAN single point with band energies, 2 runs (10 atoms, 3×3×3 k-mesh): 11 s (bands at 2 k-points) and 26 s (bands at 22 k-points) on 4 vCPUs (Intel Xeon).", "r²SCAN+SOC single point with band energies (10 atoms, 3×3×3 k-mesh, with a search for the band edges over many further k-points): 3.0 min on 16 vCPUs (Intel Xeon).", "Together these used 53 vCPU-minutes."]}}